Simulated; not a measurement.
{"formula": "LiAlH4", "space_group": "P2_1/c", "property": "orbital make-up of the electronic states", "method": {"name": "r²SCAN, with Löwdin's projections of the states", "program": "our DFT code", "known_error": "In our tests on 61 crystals, our DFT code and VASP agreed within 0.05 eV on a centre and 1 point on a share nine times in ten, but another choice of orbitals often changes a share by 10 to 60% of itself, and typically moves a centre by 0.1 eV, or by 0.3 for an early metal's d and 0.7 for a metal's p."}, "notes": ["Our DFT code projects the states on free atoms' orbitals, made orthogonal by Löwdin's method, and our own script averages over energy, so counts and shares are approximate.", "A shell's centre is the mean energy of the middle 80% of its filled states, over all its element's atoms, and its marks are the means around their 10% and 90% points. Its count includes its share of the bonds, so a formally empty shell has one too.", "Energies are from the valence-band top, and states are counted down to −12 eV, or −17 for Al 3p. A shell may have gaps between its marks, so its centre is a mean and needn't be a level. Weight in a distant band can pull a mark far out, and the centre too.", "The shares of the highest filled and the lowest empty state are means over any states that are degenerate with them. Those within 0.3 eV can differ, since a flatter band nearby can outweigh that state.", "The remaining notes are on the crystal's structure and ground state.", "A real form can lie above another if it is made at high pressure or temperature. DFT can also misrank two forms, as r²SCAN puts rutile above anatase, and hcp Co above bcc.", "The gap in r²SCAN is typically 20 to 30% too narrow, by our tests."], "caution": "Some of these results are doubtful; see the notes after them.", "values": {"filled_shells": {"Al 3p": {"electrons_per_atom": 1.7, "centre_eV": -1.67, "lower_mark_eV": -3.2, "upper_mark_eV": -0.6}, "H 1s": {"electrons_per_atom": 1.3, "centre_eV": -1.97, "lower_mark_eV": -4.9, "upper_mark_eV": -0.6}}, "shares_within_0.3_eV_of_the_valence_band_top_percent": {"H 1s": 78, "Al 3p": 20, "the rest": 2}, "shares_within_0.3_eV_of_the_conduction_band_bottom_percent": {"Al 3p": 41, "H 1s": 13, "the rest": 46}, "shares_of_the_highest_filled_state_percent": {"H 1s": 80, "Al 3p": 18, "the rest": 2}, "shares_of_the_lowest_empty_state_percent": {"Al 3p": 29, "H 1s": 9, "the rest": 61}}, "structure": {"cell": {"a": 4.81, "b": 7.787, "c": 7.768, "beta": 112.1}, "sites": [["Li", "4e", 0.0745, 0.0357, 0.3263], ["Al", "4e", 0.3586, 0.7017, 0.5684], ["H", "4e", 0.1424, 0.6287, 0.0222], ["H", "4e", 0.2571, 0.5817, 0.3857], ["H", "4e", 0.2982, 0.2365, 0.373], ["H", "4e", 0.3217, 0.599, 0.7391]], "relaxed_in": "r²SCAN", "starting_structure": "a measured one, of the deuterated compound, from the Crystallography Open Database"}, "ground_state": {"method": "r²SCAN", "program": "our DFT code", "energy_above_hull_meV_per_atom": 28, "magnetic_order": "none"}, "notes_on_the_results": {"notes": ["The rest of the states lies in shells that aren't named, such as most elements' outer s, or in no orbital, as between the atoms. At the conduction-band bottom it is so large that the named shells are a poor description. Most metals' empty p shells aren't projected on, so their neighbours' counts and shares take in part of that weight.", "The remaining notes are on the crystal's structure and ground state.", "The crystal lies 28 meV per atom above another structure of this formula, one from our own calculations in space group P2_1/c too but with its atoms arranged differently."]}, "run_times": {"this_property": ["Our DFT code, r²SCAN single point with density of states (24 atoms, 96 k-points, 672-point k-mesh for the density of states): 18 s on 16 vCPUs (AMD EPYC)."]}}